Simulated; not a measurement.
{"formula": "Sc5Pb3", "space_group": "P6_3/mcm", "property": "relaxed structure and ground state", "method": {"name": "r²SCAN", "program": "VASP 6.6.1", "in_general": "The crystal is relaxed with density functional theory in VASP, a plane-wave PAW code, using r²SCAN, a meta-GGA functional, with spin. DFT starts from a learned potential's guess (PET-MAD or PET-OMat) where that lies near the starting structure, and from the starting structure too where the guess goes far. A few collinear magnetic orders are tried wherever a moment survives, and the relaxation keeps the starting symmetry unless such an order lowers it. All this is at 0 K, for perfectly ordered crystals, without zero-point energy, spin–orbit coupling, a Hubbard U or long-range dispersion forces. VASP gives the energies, forces and stresses, and our own optimiser moves the atoms and the cell, with the stress corrected for the finite cutoff."}, "values": {"volume_Å3_per_atom": 24.26, "density_g_per_cm3": 7.24, "formation_energy_eV_per_atom": -0.594, "cohesive_energy_eV_per_atom": 4.16, "band_gap_eV": 0.0, "magnetic_order": "ferromagnetic", "net_spin_moment_μB_per_formula_unit": 0.54, "largest_atomic_spin_moment_μB": 0.09}, "structure": {"cell": {"a": 8.509, "c": 6.19}, "sites": [["Sc", "4d", "1/3", "2/3", 0], ["Sc", "6g", 0.2364, 0, 0.25], ["Pb", "6g", 0.6072, 0, 0.25]], "relaxed_in": "r²SCAN", "starting_structure": "a measured one from the Crystallography Open Database", "before_relaxation": {"space_group": "P6_3/mcm", "cell": {"a": 8.467, "c": 6.158}, "sites": [["Sc", "4d", "1/3", "2/3", 0], ["Sc", "6g", 0.24, 0, 0.25], ["Pb", "6g", 0.606, 0, 0.25]]}}, "measured": ["Measured at an unlisted temperature: a = 8.467 Å and c = 6.158 Å (Jeitschko and Parthé, Acta Crystallographica 19, 275, 1965; COD 2310215). The relaxed volume is 1.5% larger. In the measured cell, the relaxed fractional coordinates put every atom within 0.03 Å of its measured place."], "notes_on_the_results": {"notes": ["Relaxed Sc₅Pb₃: space group P6_3/mcm, 16 atoms in the primitive cell, 24.26 Å³ per atom, 7.24 g/cm³", "Neighbours: Sc1 has 6 Pb at 3.04 Å and 8 Sc (2 at 3.09 and 6 at 3.67 Å). Sc2 has 5 Pb (2 at 2.91, 1 at 3.16 and 2 at 3.37 Å) and 10 Sc (2 at 3.48, 4 at 3.67 and 4 at 3.69 Å). Pb has 9 Sc at 2.91 to 3.37 Å and 2 Pb at 3.59 Å.", "Formation energy: −0.594 eV per atom, from hcp Sc (space group P6_3/mmc, ferromagnetic in r²SCAN, unlike the real metal; the moments lower it by about 40 meV per atom) and fcc Pb (space group Fm-3m).", "Cohesive energy: 4.16 eV per atom, from free atoms. The elements' own are Sc 4.02, Pb 2.81. These all leave out spin–orbit coupling, which usually lowers a free atom's energy more than a bound one's, and so would probably lower the crystal's cohesive energy by up to about 0.55 eV per atom.", "Magnetism: undecided, since no order with opposed spins was tried. The results here are for parallel spins, which make it ferromagnetic, with a net moment of 0.54 μB per formula unit (μ₀M = 0.032 T). The moments within atomic spheres, whose radii are about 0.4 of each atom's shortest bond and so grow with it, are Sc1 0.09, Sc2 0.06 μB. DFT often gives a metal weak moments that the real one lacks, so these may not be real.", "This is the lowest state found from two collinear starts. On the structure relaxed from parallel spins, rougher runs with fewer k-points give the states these energies in meV per Sc: parallel, 0; no moments, +1.9. With the full k-points, and relaxed only where that promised a gain, the best other state lies 0.5 meV per Sc higher.", "Band gap (r²SCAN): none, so it is a metal. The density of states at the Fermi level, averaged over about 0.1 eV, is 0.55 per eV per atom. Its spin polarisation is 11%, in favour of the majority spin."]}, "run_times": {"this_calculation": ["The learned potential PET-MAD, first guess at the structure, which DFT may not use (16 atoms): 13 s on 4 vCPUs (AMD EPYC).", "VASP, r²SCAN single point, 3 runs (16 atoms, light settings): from 8.3 min (80 k-points) to 21 min (80 k-points, spin-polarised) on 4 vCPUs (AMD EPYC), summing to 38 min.", "VASP, r²SCAN single point, 2 runs (16 atoms, 175 k-points): 5.6 min and 13 min (spin-polarised) on 16 vCPUs (AMD EPYC).", "The learned potential PET-OMat, finite-difference Hessian to precondition DFT's relaxation (16 atoms): 11 s on 4 vCPUs (AMD EPYC).", "VASP, r²SCAN relaxation (16 atoms, 80 k-points, spin-polarised, 3 steps): 20 min on 16 vCPUs (AMD EPYC).", "VASP, r²SCAN single point with band energies (16 atoms, 175 k-points, bands at 64 k-points, spin-polarised): 45 min on 16 vCPUs (AMD EPYC).", "Together these used 25 vCPU-hours."]}}